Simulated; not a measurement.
{"formula": "YMg14Cu", "space_group": "Amm2", "property": "plasma frequency and Fermi velocity", "method": {"name": "r²SCAN", "program": "The DFT code and BoltzTraP2 26.3.1", "known_error": "In our tests on 28 metals, its plasma frequencies missed the measured ones by 13% in the median and were mostly too high, most of all in the magnets Fe and FeSn, at 1.7 and 2.6 times the measured."}, "notes": ["BoltzTraP2 interpolated the bands from 1799 irreducible k-points. The sums over the Fermi surface are at 300 K, without spin–orbit coupling. The plasma frequency is Drude's, unscreened. All electrons are taken to have one mean free path λ, which isn't calculated. Correlations that make electrons heavier are left out."], "caution": "The crystal's structure or ground state is in some doubt; see the notes after the results.", "values": {"plasma_frequency_eV": 3.99, "rms_fermi_velocity_1e5_m_per_s": 5.56, "resistivity_times_mean_free_path_1e-16_ohm_m2": 18.8, "lowest_plasma_frequency_eV": 2.92, "highest_plasma_frequency_eV": 4.59, "resistivity_times_mean_free_path_along_best_axis_1e-16_ohm_m2": 14.9, "resistivity_times_mean_free_path_along_worst_axis_1e-16_ohm_m2": 31.2}, "structure": {"cell": {"a": 10.144, "b": 6.186, "c": 11.463}, "sites": [["Y", "2a", 0, 0, 0], ["Mg", "2b", 0.5, 0, 0.0199], ["Mg", "2b", 0.5, 0, 0.5161], ["Mg", "4c", 0.2153, 0, 0.3739], ["Mg", "4c", 0.2609, 0, 0.8531], ["Mg", "4d", 0, 0.2386, 0.7482], ["Mg", "4e", 0.5, 0.2437, 0.2681], ["Mg", "8f", 0.2491, 0.249, 0.6081], ["Cu", "2a", 0, 0, 0.5413]], "relaxed_in": "r²SCAN", "starting_structure": "a calculated one from the Alexandria database"}, "ground_state": {"method": "r²SCAN", "program": "dft", "energy_above_hull_meV_per_atom": 63, "magnetic_order": "none"}, "notes_on_the_results": {"notes": ["The plasma frequency is 4.59 eV along c, 4.27 along b and 2.92 along a, with a root mean square of 3.99. On their own k-mesh, these sums have 0.44 states per eV and atom at the Fermi level.", "The resistivity times λ is 14.9 × 10⁻¹⁶ Ω m² along c, 16.6 along b and 31.2 along a, with a harmonic mean of 18.8.", "The remaining notes are on the crystal's structure and ground state.", "Learned potentials relaxed some other structures of this formula and put them higher, and DFT didn't calculate them, so one may still be lower."]}, "run_times": {"this_property": ["r²SCAN single point with band energies, 10 runs (16 atoms, 120 k-points): from 16 s (bands at 52 k-points) to 2.1 min (bands at 899 k-points) on 16 vCPUs, summing to 8.2 min.", "BoltzTraP2, band interpolation and Boltzmann transport, 5 runs (16 atoms, 10 bands): from 7 s (52 irreducible k-points) to 26 s (1,799 irreducible k-points) on 4 vCPUs (AMD EPYC), summing to 59 s.", "Together these used 2.3 vCPU-hours."]}}